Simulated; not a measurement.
{"formula": "V2C", "space_group": "Pbcn", "property": "sound speeds, the Debye temperature, and rough estimates of the thermal conductivity", "method": {"name": "Christoffel's equation for sound, starting from the crystal as relaxed in r²SCAN", "program": "VASP 6.6.1", "run_in": "r²SCAN", "by_quantity": ["Debye temperature, longitudinal speed of sound, transverse speed of sound: r²SCAN, from the elastic constants"], "in_general": "The elastic constants, from strained cells in the ground state's own method, give the speeds and the Debye temperature. Cahill's model gives the conductivity of a glass, and Slack's formula a rough one for the crystal, with no scattering calculated and the anharmonicity guessed from Poisson's ratio. In our test on 51 measured crystals, with r²SCAN's elastic constants, Slack's was typically off by a factor of 2.6, either way. The ground state's own program gives the stresses. Our own scripts fit the elastic constants to them, and apply the published formulas."}, "structure": {"cell": {"a": 4.514, "b": 5.737, "c": 5.004}, "sites": [["V", "8d", 0.2429, 0.117, 0.0758], ["C", "4c", 0, 0.3745, 0.25]], "relaxed_in": "r²SCAN", "starting_structure": "a measured one from the Crystallography Open Database"}, "values": {"longitudinal_sound_speed_of_a_polycrystal_in_km/s": 8.53, "shear_sound_speed_of_a_polycrystal_in_km/s": 4.61, "Debye_mean_of_the_sound_speeds_in_km/s": 5.14, "highest_sound_speed_in_any_direction_in_km/s": 8.75, "lowest_sound_speed_in_any_direction_in_km/s": 4.1, "acoustic_impedance_of_a_polycrystal_in_MRayl": 49.8, "Debye_temperature_from_the_elastic_constants_in_K": 692, "least_lattice_thermal_conductivity_at_300_K_by_Cahill's_model_in_W/(m_K)": 1.46, "lattice_thermal_conductivity_at_300_K_by_Slack's_formula_in_W/(m_K)": null}, "notes_on_the_results": {"notes": ["Sound, from the elastic constants by VASP's r²SCAN: in a polycrystal 8.53 km/s lengthwise and 4.61 in shear, from a bulk modulus of 260 GPa, a shear modulus of 124 GPa and a density of 5.84 g/cm³. Its acoustic impedance is 49.8 MRayl.", "The three waves' speeds in km/s are 8.64, 4.87 and 4.69 along a; 8.18, 4.87 and 4.58 along b; 8.64, 4.69 and 4.58 along c. Over all directions they range from 4.10 to 8.75.", "Debye temperature: 692 K, from a mean speed of 5.14 km/s, which is over the single crystal's directions and weights the slowest waves most.", "Cahill's model gives 1.46 W/(m K) at 300 K for the conductivity that its lattice would have as a glass, which is roughly the least that it could have.", "In r²SCAN it is a metal, whose electrons carry and scatter heat, so Slack's estimate is left out."]}, "run_times": {"this_calculation": ["The learned potential PET-OMat, finite-difference Hessian to precondition DFT's relaxation, 6 runs (12 atoms): 9 to 11 s each on 4 vCPUs (Intel Xeon), summing to 58 s.", "VASP, r²SCAN relaxation in a fixed cell for the elastic constants, 6 runs (12 atoms, 1,560 k-points): from 28 min (3 steps) to 52 min (4 steps) on 32 vCPUs, summing to 4.0 h.", "Together these used 128 vCPU-hours."]}}